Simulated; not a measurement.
{"formula": "RbCr3O8", "space_group": "C2/m", "property": "lattice thermal conductivity", "of": {"temperature_K": 300}, "method": {"name": "the phonons' Boltzmann equation with three-phonon, four-phonon and isotope scattering but none by spins, and wave-like tunnelling between branches, on forces from r²SCAN+U", "program": "The DFT code, and phono3py 4.13, with our own scripts for the force constants, the four-phonon rates and the isotopes' scattering", "known_error": "In our test of r²SCAN near 300 K on 44 crystals that are bonded in three dimensions, it lay typically 13% above single crystals' measured values and 50% above polycrystals', and one in ten was off by a factor of 2. None of those was a metal or a magnet, or held hydrogen. Our first tests had four-phonon rates from the quartic constants alone. With this record's method, on r²SCAN's or r²SCAN+rVV10's forces from the DFT code, 68 crystals' conductivities near 300 K lay a median of 12% above their measured values, and missed them by a factor of 1.3 on average. Most of those have no molecular ion."}, "notes": ["The crystal is taken as perfectly ordered, and any mixing of its elements on one kind of site, as in a solid solution, would usually lower the conductivity, and greatly if their masses differ widely.", "The conductivity is a mean over directions, for the perfect lattice as it is at 0 K, whether or not that survives to this temperature.", "The force constants were fitted to the forces in 58 randomly displaced supercells, with Born charges found by perturbation theory with PBEsol+U, on the crystal as relaxed in that, with a U of 2.8 eV on Cr.", "The strongest bonds set the cubic forces' share, which says little of a loosely held atom.", "The carriers' medians are weighted by the heat that each mode carries, and that of the free path needn't be the product of the other two. These medians follow whichever modes still carry the heat, so more scattering can raise them.", "The carriers' speed along a direction is only its part that way, and the figures that name no direction are of the mean.", "Branches are counted from the lowest at each wavevector.", "The phonons' mesh has 630 wavevectors, and a listed mode's share of the heat is that of all its equivalent wavevectors together. The modes nearest Γ also stand for the longer waves that the mesh misses, so their shares, and those of the lowest frequencies, depend on the mesh.", "Tunnelling between branches is in the conductivity, and is left out of the shares of the heat and of the medians.", "An element's sites are numbered in the order in which the structure lists them.", "The heat capacity and the diffusivity too are the vibrations' alone.", "Wavevectors q are in the reciprocal axes of the conventional cell.", "The remaining notes are on the crystal's structure and ground state.", "In our tests on oxides, the gap in r²SCAN with a U missed measured ones by 0.5 eV on average, and was about as often too wide as too narrow.", "r²SCAN+U can choose the wrong magnetic order, or give one to a crystal that really has none."], "values": {"conductivity_W_per_m_K": 1.6, "conductivity_by_axis_W_per_m_K": {"a": 1.7, "b": 2.5, "c": 0.77}, "isotopically_pure_conductivity_W_per_m_K": 1.7, "conductivity_in_100_nm_grains_W_per_m_K": 1.5, "conductivity_by_axis_within_one_100_nm_grain_W_per_m_K": {"a": 1.6, "b": 2.3, "c": 0.67}, "frequency_below_which_heat_is_carried_in_100_nm_grains_cm-1": {"50%": 117, "90%": 372}, "percent_of_heat_by_the_lowest_three_branches_in_100_nm_grains": 34, "lattice_thermal_diffusivity_mm2_per_s": 0.86, "isochoric_heat_capacity_MJ_per_m3_K": 1.92, "heat_carriers": {"median_free_path_nm": 3.1, "median_speed_km_per_s": 2.0, "median_lifetime_ps": 1.5, "percent_of_heat_capacity_that_carries_half_the_heat": 5.9}, "heat_carriers_along_the_best_direction": {"median_speed_km_per_s": 1.8, "median_lifetime_ps": 1.4, "percent_of_heat_capacity_that_carries_half_the_heat": 4.2}, "heat_carriers_along_the_worst_direction": {"median_speed_km_per_s": 1.6, "median_lifetime_ps": 4.5, "percent_of_heat_capacity_that_carries_half_the_heat": 0.34}, "frequency_below_which_heat_is_carried_cm-1": {"50%": 106, "90%": 364}, "percent_of_heat_by_frequency_cm-1": {"0 to 50": 33, "50 to 100": 16, "100 to 150": 9, "150 to 200": 10, "200 to 250": 9, "250 to 300": 5, "300 to 350": 6, "350 to 400": 4, "400 to 450": 2, "450 to 500": 1, "over 500": 4}, "percent_of_heat_by_branch": {"1": 10, "2": 14, "3": 15, "4": 5, "5": 5, "6": 3, "7 to 36": 49}, "modes_that_carry_the_most_heat": [{"branch": 3, "at": "q = (0, 1/9, 0)", "equivalent_wavevectors": 2, "frequency_cm-1": 40, "speed_km_per_s": 5.3, "lifetime_ps": 11, "percent_of_heat": 2.8}, {"branch": 3, "at": "q = (1/5, 1/9, 0)", "equivalent_wavevectors": 4, "frequency_cm-1": 47, "speed_km_per_s": 4.3, "lifetime_ps": 6.2, "percent_of_heat": 1.9}, {"branch": 3, "at": "q = (0, 0, 1/7)", "equivalent_wavevectors": 2, "frequency_cm-1": 23, "speed_km_per_s": 3.7, "lifetime_ps": 17, "percent_of_heat": 1.7}, {"branch": 3, "at": "q = (0, 1/9, 1/7)", "equivalent_wavevectors": 4, "frequency_cm-1": 44, "speed_km_per_s": 4.6, "lifetime_ps": 5.3, "percent_of_heat": 1.7}, {"branch": 2, "at": "q = (1/5, 0, 0)", "equivalent_wavevectors": 2, "frequency_cm-1": 21, "speed_km_per_s": 2.5, "lifetime_ps": 19, "percent_of_heat": 1.3}, {"branch": 3, "at": "q = (1/5, 0, 0)", "equivalent_wavevectors": 2, "frequency_cm-1": 28, "speed_km_per_s": 3.4, "lifetime_ps": 9.7, "percent_of_heat": 1.2}, {"branch": 1, "at": "q = (1/5, 0, −1/7)", "equivalent_wavevectors": 2, "frequency_cm-1": 17, "speed_km_per_s": 2.1, "lifetime_ps": 29, "percent_of_heat": 1.1}, {"branch": 2, "at": "q = (1/5, 1/9, 0)", "equivalent_wavevectors": 4, "frequency_cm-1": 28, "speed_km_per_s": 2.5, "lifetime_ps": 10, "percent_of_heat": 1.0}], "heat_capacity_weighted_anharmonic_linewidth_percent_of_frequency": 2.8, "cubic_forces_at_classical_thermal_displacements_percent_of_harmonic": 14, "four_phonon_percent_of_heat_carrying_phonons_scattering": 11, "tunnelling_percent_of_conductivity": 13}, "structure": {"cell": {"a": 8.614, "b": 5.451, "c": 8.017, "beta": 95.83}, "sites": [["Rb", "2a", 0, 0, 0], ["Cr", "2c", 0, 0, 0.5], ["Cr", "4i", 0.3754, 0, 0.6953], ["O", "4i", 0.2248, 0, 0.5534], ["O", "4i", 0.323, 0, 0.8809], ["O", "8j", 0.0176, 0.2496, 0.3273]], "relaxed_in": "r²SCAN+U (U = 1 eV on Cr)", "starting_structure": "a calculated one from the Materials Project"}, "ground_state": {"method": "r²SCAN+U", "program": "dft", "energy_above_hull_meV_per_atom": 0, "magnetic_order": "antiferromagnetic"}, "notes_on_the_results": {"notes": ["The isotopes' scattering is by Tamura's formula, with each atom's density of modes from our own sum over 27,777 wavevectors, in place of phono3py's widths.", "The four-phonon rates are our own sum of the golden rule. Beside the quartic constants, their amplitude has the cubic ones in second order, which cancel much of the quartic term where stiff bonds swing.", "Resonances, which the three-phonon rates already count, are subtracted from the four-phonon ones, and a rate that then falls below zero is set to zero.", "The forces are those of the antiferromagnetic state that was calculated, at 0 K. Its spins then have less symmetry than the crystal, so the fit averages the force constants over their domains, and misses the harmonic forces by 1.0%. Heat that the spins carry is left out, and so is their scattering of phonons. That scattering would lower the lattice's part, above all where the spins are disordered. In our test at 300 K, MnF₂, MnO and MnTe, and NiO and Fe₂O₃ with a U, came out at 0.7 to 1.4 times their measured conductivities, but Cr₂O₃ at 3.4 times.", "The conductivity would be 13% higher without four-phonon scattering, and 1% lower in the relaxation-time approximation.", "Our own correction for the longest sound waves, which phono3py's mesh samples poorly, gives 7% of the conductivity.", "The grains' walls are taken to scatter every phonon. The conductivity in grains includes 0.22 W/(m K) of tunnelling, which was calculated again with the walls' scattering added to the modes' widths. The values by axis within one grain include tunnelling.", "Tunnelling isn't calculated again for the mean values without four-phonon scattering and with one isotope of each element, but is held at 0.22 W/(m K).", "By the fitted force constants, the lowest optical mode at Γ is 56 cm⁻¹, moving the atoms mostly along a, with 76% of its kinetic energy on Rb, 14% on Cr and 10% on O; and the lowest mode of the waves that double the cell, at q = (1, 0, 1/2), is 35 cm⁻¹, moving the atoms mostly along b, with 55% of its kinetic energy on Rb and 39% on O (33% on O3). Under 40 cm⁻¹ the fit can be off by tens of cm⁻¹, and can hide a weak instability. A mode can be low because its atoms are heavy, so these shares needn't show which atom is held most loosely.", "A separate calculation of its harmonic spectrum, by frozen waves, found no imaginary mode at its own wavevectors."]}, "run_times": {"this_property": ["Drawing of randomly displaced supercells: 2 s on 4 vCPUs (AMD EPYC).", "r²SCAN+U single point, 62 runs (spin-polarised): from 28 s (72 atoms, 2×2×2 k-mesh) to 1.9 min (120 atoms, 2×2×2 k-mesh) on 16 vCPUs (AMD EPYC), summing to 53 min.", "PBEsol+U single point, 2 runs (24 atoms, spin-polarised): 8 s (32 k-points) and 14 s (112 k-points) on 16 vCPUs (AMD EPYC).", "PBEsol+U relaxation (24 atoms, 32 k-points, spin-polarised, 7 steps): 23 s on 16 vCPUs (AMD EPYC).", "PBEsol+U single point with band energies, 2 runs (24 atoms, 112 k-points, spin-polarised): 36 s (bands at 75 k-points) and 37 s (bands at 107 k-points) on 16 vCPUs (AMD EPYC).", "PBEsol+U DFPT permittivity and Born charges with their ground state (24 atoms, 48 k-points, further k-points of its own for the field's response, spin-polarised): 47 s on 16 vCPUs (AMD EPYC).", "phono3py and our own script, phonon Boltzmann transport with three-phonon scattering and randomly sampled four-phonon processes, after a fit of force constants to given forces (12 atoms, 630 three-phonon q-points): 15 min on 16 vCPUs (AMD EPYC).", "Together these used 19 vCPU-hours."]}}